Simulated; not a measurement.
{"material": "amorphous Si₀.₈Hf₀.₂O₁.₇₁N₀.₁₉ on 3C-SiC", "family": "amorphous insulators on silicon, germanium and other cubic channels", "design": {"channel": "3C-SiC", "host": "Si", "guest": "Hf", "share": 0.2, "nitrogen": 0.1}, "what": "one periodic stack of amorphous Si₀.₈Hf₀.₂O₁.₇₁N₀.₁₉ and 3C-SiC(001), with two interfaces", "formula": "Hf6C60N8O68Si94", "method": "A stack is periodic, with two abrupt interfaces on 3C-SiC(001), and has no native oxide, interlayer, hydrogen or fixed charge. Both of the channel's faces end in Si. The insulator has just enough extra anions to take the electrons of the faces' cut bonds. The insulator was melted and quenched between the faces by the learned potential PET-MAD, with every mass set to 25 u, under restraints that keep the channel whole, its back bonds free of anions, the anions apart and the film unpolarised. Then r²SCAN relaxed it for up to about eight steps at one k-point, with the channel's inner planes held, and lined up the two sides by the potentials at their atoms. The insulator's edges are medians over 6 cells of the glass alone, which PET-MAD quenched and r²SCAN relaxed. They are from PBE0 with 1/ε∞ of exact exchange, in one snapshot of PET-MAD's zero-point and 300 K vibrations. The channel's edges are HSE06's at r²SCAN's lattice, with the valence edge raised as spin–orbit coupling raises r²SCAN's. The code is our DFT code, but for the channel's lattice and spin–orbit shift and the glass's ε∞, which are VASP's.", "check_against_measurements": {"summary": "This method failed its check, against internal photoemission from one group on 12 channels and photoemission from seven groups on silicon. Between channels, a change in the insulator's conduction edge over the channel's valence edge was 0.68 eV off (root mean square), where 0.5 was allowed and predicting no change gives 0.70. A change of insulator was 0.69 eV off for electrons, against 0.64, and 0.87 for holes, against 0.92. Without silica, both were about twice as far off as predicting no change. Against internal photoemission, the conduction edges of insulators other than silica lay 0.5 eV too low on silicon, on average, and 0.5 eV too high on germanium. Barriers for holes were 0.7 eV too high on average, and Al₂O₃'s and HfO₂'s on silicon 0.9 to 2.3 eV too high. Nine of the alloy channels weren't compared, SiGe among them. The channel's gap, which the barrier for electrons subtracts, is unchecked, as are the density, the permittivity and the bonds.", "properties": {}}, "caveats": ["The potential feels no long-range field, and it sets where the ions near the interface end up, and so the interface's dipole. Melting eight pairs again in r²SCAN moved their mean barriers by up to 0.7 eV, and the standard errors leave that out.", "A stack has a gap if r²SCAN gives it over 0.3 eV at its one k-point. The others are averaged in, and the mean is unsound if they are the majority.", "By our own rule, a cell is partly crystallised if its cations' strongest Bragg peak is over half a perfect crystal's. Glassy ones have 0.15 to 0.4 of it, and some lie between.", "The hybrid's gaps of these glasses can miss those of real films by about 2 eV either way. Silica's is 9.9 eV against a measured 8.9 (Afanas'ev and Stesmans, 2000)."], "against_photoemission": "This very pair wasn't compared. In the check's SiO₂ on 3C-SiC, the insulator's conduction edge over the channel's valence edge is within 0.1 eV of one group's measured value, and the barrier for holes is 1.09 eV above what follows from that group's gap of the insulator. Nitrogen moves the valence edge, and this design may miss by another amount.", "this_stack": {"electron_barrier_ev": 2.617, "hole_barrier_ev": 2.719, "r2scan_gap_at_one_k_point_ev": 2.6}, "mean_of_all_stacks": {"electron_barrier_ev": 3.14, "hole_barrier_ev": 2.196, "percent_with_a_gap": 80.0}, "partly_crystallised": false, "strongest_bragg_peak_of_the_cations": 0.339, "mean_atom_of_the_channel_faces": {"bonds_to_insulator_anions": 2.0, "bonds_to_insulator_cations": 0.0, "bonds_along_the_face": 0.0, "share_with_under_four_bonds": 0.0}, "largest_force_left_ev_angstrom": 0.04, "quench_ps": 13.8, "structure_from_learned_potential": {"lattice_angstrom": [[8.708, 4.354, 0.0], [-4.354, 8.708, 0.0], [0.0, 0.0, 30.986]], "sites_fractional": [["Si", 0.9992, 0.0004, 0.4201], ["Si", 0.2943, 0.101, 0.42], ["Si", 0.1598, 0.3919, 0.4237], ["Si", 0.5376, 0.5195, 0.4236], ["Si", 0.3991, 0.8032, 0.4238], ["Si", 0.6983, 0.9051, 0.4244], ["Si", 0.591, 0.2012, 0.4202], ["Si", 0.8786, 0.2948, 0.4173], ["Si", 0.8202, 0.6063, 0.418], ["Si", 0.1054, 0.7019, 0.4201], ["C", 0.2419, 0.2541, 0.3882], ["C", 0.3487, 0.95, 0.3869], ["C", 0.4572, 0.6551, 0.3883], ["C", 0.548, 0.3577, 0.3882], ["C", 0.6458, 0.0497, 0.3872], ["C", 0.7514, 0.7566, 0.3872], ["C", 0.8499, 0.451, 0.3836], ["C", 0.9438, 0.147, 0.3851], ["C", 0.0519, 0.8508, 0.3861], ["C", 0.1493, 0.5473, 0.3871], ["Si", 0.0961, 0.1996, 0.351], ["Si", 0.2008, 0.9, 0.3511], ["Si", 0.3035, 0.5983, 0.3528], ["Si", 0.3962, 0.3047, 0.3528], ["Si", 0.4982, 0.999, 0.3515], ["Si", 0.6027, 0.7031, 0.3514], ["Si", 0.6982, 0.4015, 0.3504], ["Si", 0.7958, 0.0973, 0.3508], ["Si", 0.9007, 0.8026, 0.3512], ["Si", 0.0012, 0.4997, 0.3501], ["C", 0.15, 0.05, 0.3162], ["C", 0.45, 0.15, 0.3162], ["C", 0.35, 0.45, 0.3162], ["C", 0.65, 0.55, 0.3162], ["C", 0.55, 0.85, 0.3162], ["C", 0.85, 0.95, 0.3162], ["C", 0.75, 0.25, 0.3162], ["C", 0.05, 0.35, 0.3162], ["C", 0.95, 0.65, 0.3162], ["C", 0.25, 0.75, 0.3162], ["Si", 0.0, 0.0, 0.281], ["Si", 0.3, 0.1, 0.281], ["Si", 0.2, 0.4, 0.281], ["Si", 0.5, 0.5, 0.281], ["Si", 0.4, 0.8, 0.281], ["Si", 0.7, 0.9, 0.281], ["Si", 0.6, 0.2, 0.281], ["Si", 0.9, 0.3, 0.281], ["Si", 0.8, 0.6, 0.281], ["Si", 0.1, 0.7, 0.281], ["C", 0.25, 0.25, 0.2459], ["C", 0.35, 0.95, 0.2459], ["C", 0.45, 0.65, 0.2459], ["C", 0.55, 0.35, 0.2459], ["C", 0.65, 0.05, 0.2459], ["C", 0.75, 0.75, 0.2459], ["C", 0.85, 0.45, 0.2459], ["C", 0.95, 0.15, 0.2459], ["C", 0.05, 0.85, 0.2459], ["C", 0.15, 0.55, 0.2459], ["Si", 0.1, 0.2, 0.2108], ["Si", 0.2, 0.9, 0.2108], ["Si", 0.3, 0.6, 0.2108], ["Si", 0.4, 0.3, 0.2108], ["Si", 0.5, 1.0, 0.2108], ["Si", 0.6, 0.7, 0.2108], ["Si", 0.7, 0.4, 0.2108], ["Si", 0.8, 0.1, 0.2108], ["Si", 0.9, 0.8, 0.2108], ["Si", 1.0, 0.5, 0.2108], ["C", 0.15, 0.05, 0.1756], ["C", 0.45, 0.15, 0.1756], ["C", 0.35, 0.45, 0.1756], ["C", 0.65, 0.55, 0.1756], ["C", 0.55, 0.85, 0.1756], ["C", 0.85, 0.95, 0.1756], ["C", 0.75, 0.25, 0.1756], ["C", 0.05, 0.35, 0.1756], ["C", 0.95, 0.65, 0.1756], ["C", 0.25, 0.75, 0.1756], ["Si", 0.0, 0.0, 0.1405], ["Si", 0.3, 0.1, 0.1405], ["Si", 0.2, 0.4, 0.1405], ["Si", 0.5, 0.5, 0.1405], ["Si", 0.4, 0.8, 0.1405], ["Si", 0.7, 0.9, 0.1405], ["Si", 0.6, 0.2, 0.1405], ["Si", 0.9, 0.3, 0.1405], ["Si", 0.8, 0.6, 0.1405], ["Si", 0.1, 0.7, 0.1405], ["C", 0.25, 0.25, 0.1054], ["C", 0.35, 0.95, 0.1054], ["C", 0.45, 0.65, 0.1054], ["C", 0.55, 0.35, 0.1054], ["C", 0.65, 0.05, 0.1054], ["C", 0.75, 0.75, 0.1054], ["C", 0.85, 0.45, 0.1054], ["C", 0.95, 0.15, 0.1054], ["C", 0.05, 0.85, 0.1054], ["C", 0.15, 0.55, 0.1054], ["Si", 0.1001, 0.2004, 0.0714], ["Si", 0.1996, 0.9002, 0.071], ["Si", 0.2948, 0.6006, 0.0691], ["Si", 0.3993, 0.3006, 0.0694], ["Si", 0.5039, 0.9988, 0.0692], ["Si", 0.5993, 0.6995, 0.071], ["Si", 0.6988, 0.4013, 0.0712], ["Si", 0.794, 0.1007, 0.0695], ["Si", 0.8991, 0.8005, 0.0697], ["Si", 0.0047, 0.5004, 0.0695], ["C", 0.1481, 0.0509, 0.0373], ["C", 0.4558, 0.1489, 0.0333], ["C", 0.3418, 0.4513, 0.0327], ["C", 0.6485, 0.5503, 0.0365], ["C", 0.5486, 0.8443, 0.0345], ["C", 0.8393, 0.9508, 0.0333], ["C", 0.7463, 0.2543, 0.0351], ["C", 0.0519, 0.347, 0.0349], ["C", 0.9567, 0.6502, 0.0336], ["C", 0.2468, 0.7533, 0.0343], ["Si", 0.9921, 0.0159, 0.0032], ["Si", 0.3014, 0.0869, 0.0025], ["Si", 0.2009, 0.368, 0.9967], ["Si", 0.4944, 0.5148, 0.0009], ["Si", 0.3973, 0.7983, 0.9987], ["Si", 0.7001, 0.8643, 0.9972], ["Si", 0.5948, 0.2334, 0.9979], ["Si", 0.8989, 0.3008, 0.0017], ["Si", 0.8047, 0.586, 0.0028], ["Si", 0.0929, 0.7353, 0.9973], ["O", 0.0342, 0.8802, 0.9764], ["O", 0.1924, 0.1486, 0.815], ["Si", 0.7125, 0.2365, 0.7027], ["O", 0.4056, 0.3263, 0.5189], ["O", 0.4562, 0.038, 0.6419], ["O", 0.6733, 0.2434, 0.8288], ["O", 0.4167, 0.2781, 0.7956], ["O", 0.1907, 0.9908, 0.8923], ["Si", 0.5791, 0.3185, 0.7927], ["O", 0.0129, 0.3383, 0.4446], ["O", 0.0806, 0.7544, 0.5434], ["O", 0.0453, 0.5575, 0.8812], ["O", 0.1483, 0.5329, 0.5946], ["Si", 0.3471, 0.4691, 0.5006], ["O", 0.0702, 0.5699, 0.7976], ["O", 0.2838, 0.7721, 0.5961], ["O", 0.8202, 0.7367, 0.5559], ["O", 0.1427, 0.6767, 0.9514], ["N", 0.4501, 0.6546, 0.9684], ["O", 0.452, 0.0631, 0.9039], ["O", 0.7061, 0.2056, 0.5624], ["O", 0.451, 0.2532, 0.5944], ["O", 0.8503, 0.4443, 0.9765], ["Si", 0.3331, 0.9498, 0.9151], ["Si", 0.2834, 0.7408, 0.7031], ["N", 0.9202, 0.0019, 0.5484], ["O", 0.1102, 0.2898, 0.6628], ["N", 0.1946, 0.3639, 0.7478], ["O", 0.055, 0.9804, 0.6875], ["O", 0.4167, 0.0476, 0.5318], ["Si", 0.3706, 0.2005, 0.551], ["O", 0.2102, 0.2103, 0.5644], ["O", 0.3724, 0.279, 0.6769], ["Si", 0.2639, 0.2412, 0.7805], ["O", 0.4314, 0.7392, 0.6774], ["O", 0.7525, 0.0761, 0.7055], ["O", 0.6501, 0.8267, 0.7396], ["O", 0.976, 0.8422, 0.6156], ["O", 0.8699, 0.7925, 0.6921], ["Hf", 0.6597, 0.7111, 0.6905], ["O", 0.0117, 0.8015, 0.8405], ["O", 0.6428, 0.5417, 0.5736], ["O", 0.6175, 0.2763, 0.7443], ["O", 0.7378, 0.2494, 0.4446], ["Si", 0.5332, 0.9347, 0.5112], ["Si", 0.2232, 0.2786, 0.6992], ["O", 0.1375, 0.4239, 0.9514], ["Si", 0.4428, 0.6507, 0.9112], ["O", 0.9204, 0.3413, 0.5782], ["O", 0.8537, 0.9506, 0.4448], ["O", 0.9254, 0.1337, 0.8503], ["O", 0.9472, 0.1572, 0.9766], ["O", 0.5387, 0.3762, 0.9756], ["Hf", 0.8175, 0.9392, 0.744], ["O", 0.4421, 0.1544, 0.4439], ["N", 0.3375, 0.9433, 0.9711], ["N", 0.5482, 0.8213, 0.5531], ["O", 0.2715, 0.8802, 0.732], ["Si", 0.6073, 0.0474, 0.9216], ["O", 0.3137, 0.5472, 0.8987], ["O", 0.8416, 0.4962, 0.6453], ["O", 0.7062, 0.0318, 0.8814], ["O", 0.2213, 0.4316, 0.4697], ["O", 0.6324, 0.918, 0.9527], ["Si", 0.9897, 0.6382, 0.839], ["O", 0.2366, 0.1336, 0.7319], ["Si", 0.7796, 0.081, 0.5399], ["O", 0.7574, 0.0062, 0.7993], ["O", 0.3049, 0.5918, 0.5323], ["Si", 0.0105, 0.8319, 0.6648], ["Hf", 0.0719, 0.0014, 0.8411], ["O", 0.2495, 0.7501, 0.4457], ["Si", 0.9504, 0.8414, 0.5632], ["N", 0.537, 0.8637, 0.4572], ["Hf", 0.7339, 0.3768, 0.6002], ["Si", 0.1464, 0.9874, 0.7314], ["Si", 0.8635, 0.4762, 0.6964], ["Si", 0.6679, 0.706, 0.5725], ["O", 0.3856, 0.8026, 0.8978], ["O", 0.6013, 0.4807, 0.8045], ["O", 0.4606, 0.5264, 0.4688], ["Si", 0.1605, 0.55, 0.9185], ["O", 0.6526, 0.17, 0.9533], ["O", 0.0048, 0.5383, 0.7162], ["O", 0.1476, 0.7401, 0.6724], ["O", 0.6414, 0.7553, 0.6251], ["O", 0.2592, 0.2237, 0.9759], ["Hf", 0.1004, 0.34, 0.5998], ["Si", 0.7652, 0.1081, 0.8397], ["O", 0.2611, 0.6166, 0.7364], ["O", 0.9609, 0.6522, 0.4447], ["Si", 0.1278, 0.526, 0.751], ["O", 0.8246, 0.6011, 0.8337], ["N", 0.6387, 0.2707, 0.6546], ["Si", 0.4821, 0.2046, 0.6434], ["O", 0.147, 0.0511, 0.4446], ["O", 0.6723, 0.0256, 0.5041], ["O", 0.8581, 0.3154, 0.7096], ["O", 0.6884, 0.5567, 0.4454], ["Hf", 0.4525, 0.855, 0.6141], ["O", 0.7278, 0.5479, 0.718], ["Si", 0.2001, 0.6631, 0.5665], ["O", 0.0334, 0.972, 0.7691], ["O", 0.7637, 0.7224, 0.9758], ["N", 0.5875, 0.6117, 0.8858], ["Si", 0.6674, 0.5668, 0.844]]}, "structure_after_r2scan": {"lattice_angstrom": [[8.708, 4.354, 0.0], [-4.354, 8.708, 0.0], [0.0, 0.0, 30.986]], "sites_fractional": [["Si", 0.0017, 0.0004, 0.4195], ["Si", 0.2961, 0.1002, 0.4198], ["Si", 0.1638, 0.3871, 0.4244], ["Si", 0.5386, 0.5175, 0.4223], ["Si", 0.4013, 0.8017, 0.4238], ["Si", 0.702, 0.9036, 0.4235], ["Si", 0.593, 0.2006, 0.4197], ["Si", 0.8807, 0.2951, 0.4173], ["Si", 0.8203, 0.6058, 0.4179], ["Si", 0.1063, 0.7013, 0.4202], ["C", 0.2432, 0.2526, 0.3878], ["C", 0.3504, 0.9489, 0.3871], ["C", 0.4583, 0.6544, 0.3881], ["C", 0.5495, 0.3567, 0.3878], ["C", 0.6474, 0.049, 0.3871], ["C", 0.753, 0.7556, 0.3868], ["C", 0.8506, 0.4508, 0.3837], ["C", 0.9454, 0.1474, 0.3851], ["C", 0.0533, 0.85, 0.386], ["C", 0.1519, 0.5453, 0.3884], ["Si", 0.0971, 0.1997, 0.351], ["Si", 0.2019, 0.8998, 0.3512], ["Si", 0.3041, 0.5981, 0.353], ["Si", 0.397, 0.304, 0.3526], ["Si", 0.4991, 0.9989, 0.3516], ["Si", 0.6034, 0.703, 0.3513], ["Si", 0.6993, 0.4016, 0.3504], ["Si", 0.7971, 0.0975, 0.3508], ["Si", 0.9019, 0.8025, 0.3511], ["Si", 0.0024, 0.4992, 0.3506], ["C", 0.15, 0.05, 0.3162], ["C", 0.45, 0.15, 0.3162], ["C", 0.35, 0.45, 0.3162], ["C", 0.65, 0.55, 0.3162], ["C", 0.55, 0.85, 0.3162], ["C", 0.85, 0.95, 0.3162], ["C", 0.75, 0.25, 0.3162], ["C", 0.05, 0.35, 0.3162], ["C", 0.95, 0.65, 0.3162], ["C", 0.25, 0.75, 0.3162], ["Si", 0.0, 0.0, 0.281], ["Si", 0.3, 0.1, 0.281], ["Si", 0.2, 0.4, 0.281], ["Si", 0.5, 0.5, 0.281], ["Si", 0.4, 0.8, 0.281], ["Si", 0.7, 0.9, 0.281], ["Si", 0.6, 0.2, 0.281], ["Si", 0.9, 0.3, 0.281], ["Si", 0.8, 0.6, 0.281], ["Si", 0.1, 0.7, 0.281], ["C", 0.25, 0.25, 0.2459], ["C", 0.35, 0.95, 0.2459], ["C", 0.45, 0.65, 0.2459], ["C", 0.55, 0.35, 0.2459], ["C", 0.65, 0.05, 0.2459], ["C", 0.75, 0.75, 0.2459], ["C", 0.85, 0.45, 0.2459], ["C", 0.95, 0.15, 0.2459], ["C", 0.05, 0.85, 0.2459], ["C", 0.15, 0.55, 0.2459], ["Si", 0.1, 0.2, 0.2108], ["Si", 0.2, 0.9, 0.2108], ["Si", 0.3, 0.6, 0.2108], ["Si", 0.4, 0.3, 0.2108], ["Si", 0.5, 1.0, 0.2108], ["Si", 0.6, 0.7, 0.2108], ["Si", 0.7, 0.4, 0.2108], ["Si", 0.8, 0.1, 0.2108], ["Si", 0.9, 0.8, 0.2108], ["Si", 1.0, 0.5, 0.2108], ["C", 0.15, 0.05, 0.1756], ["C", 0.45, 0.15, 0.1756], ["C", 0.35, 0.45, 0.1756], ["C", 0.65, 0.55, 0.1756], ["C", 0.55, 0.85, 0.1756], ["C", 0.85, 0.95, 0.1756], ["C", 0.75, 0.25, 0.1756], ["C", 0.05, 0.35, 0.1756], ["C", 0.95, 0.65, 0.1756], ["C", 0.25, 0.75, 0.1756], ["Si", 0.0, 0.0, 0.1405], ["Si", 0.3, 0.1, 0.1405], ["Si", 0.2, 0.4, 0.1405], ["Si", 0.5, 0.5, 0.1405], ["Si", 0.4, 0.8, 0.1405], ["Si", 0.7, 0.9, 0.1405], ["Si", 0.6, 0.2, 0.1405], ["Si", 0.9, 0.3, 0.1405], ["Si", 0.8, 0.6, 0.1405], ["Si", 0.1, 0.7, 0.1405], ["C", 0.25, 0.25, 0.1054], ["C", 0.35, 0.95, 0.1054], ["C", 0.45, 0.65, 0.1054], ["C", 0.55, 0.35, 0.1054], ["C", 0.65, 0.05, 0.1054], ["C", 0.75, 0.75, 0.1054], ["C", 0.85, 0.45, 0.1054], ["C", 0.95, 0.15, 0.1054], ["C", 0.05, 0.85, 0.1054], ["C", 0.15, 0.55, 0.1054], ["Si", 0.1008, 0.1991, 0.0713], ["Si", 0.1999, 0.8989, 0.0707], ["Si", 0.2954, 0.5998, 0.0692], ["Si", 0.4003, 0.2991, 0.0695], ["Si", 0.5044, 0.9979, 0.0694], ["Si", 0.6, 0.6986, 0.0711], ["Si", 0.6993, 0.4003, 0.0712], ["Si", 0.7949, 0.1, 0.0696], ["Si", 0.9, 0.7997, 0.0695], ["Si", 0.0052, 0.4998, 0.0695], ["C", 0.1493, 0.0493, 0.0371], ["C", 0.4571, 0.1469, 0.0333], ["C", 0.3435, 0.45, 0.0334], ["C", 0.65, 0.5492, 0.0369], ["C", 0.5502, 0.8437, 0.0349], ["C", 0.8406, 0.9503, 0.0337], ["C", 0.7474, 0.2532, 0.0352], ["C", 0.053, 0.3462, 0.0352], ["C", 0.9583, 0.6492, 0.0334], ["C", 0.2478, 0.7513, 0.0339], ["Si", 0.9932, 0.0142, 0.0034], ["Si", 0.3029, 0.0849, 0.0023], ["Si", 0.2041, 0.3666, 0.9981], ["Si", 0.4965, 0.5116, 0.0019], ["Si", 0.4002, 0.7959, 0.9992], ["Si", 0.702, 0.8645, 0.9983], ["Si", 0.597, 0.2309, 0.9981], ["Si", 0.9002, 0.2999, 0.0021], ["Si", 0.8057, 0.5856, 0.0031], ["Si", 0.0948, 0.7332, 0.9966], ["O", 0.0353, 0.8788, 0.9765], ["O", 0.2161, 0.1171, 0.814], ["Si", 0.7412, 0.216, 0.7037], ["O", 0.4322, 0.3121, 0.5194], ["O", 0.4784, 0.012, 0.6416], ["O", 0.7122, 0.2043, 0.8197], ["O", 0.4483, 0.235, 0.7955], ["O", 0.2036, 0.9676, 0.8909], ["Si", 0.6055, 0.2909, 0.7912], ["O", 0.0137, 0.3399, 0.4449], ["O", 0.1002, 0.7302, 0.5433], ["O", 0.0607, 0.5366, 0.8807], ["O", 0.1703, 0.5179, 0.5988], ["Si", 0.3595, 0.4476, 0.5002], ["O", 0.0874, 0.5356, 0.7968], ["O", 0.3043, 0.7554, 0.5956], ["O", 0.8402, 0.7193, 0.5543], ["O", 0.1442, 0.6785, 0.9496], ["N", 0.4548, 0.6511, 0.9693], ["O", 0.4594, 0.061, 0.9035], ["O", 0.7463, 0.2026, 0.5575], ["O", 0.4865, 0.231, 0.5941], ["O", 0.8517, 0.4436, 0.977], ["Si", 0.3468, 0.9419, 0.9152], ["Si", 0.3121, 0.7103, 0.7028], ["N", 0.9459, 0.9832, 0.5501], ["O", 0.144, 0.2639, 0.6646], ["N", 0.2282, 0.3357, 0.7488], ["O", 0.0971, 0.9572, 0.6834], ["O", 0.4377, 0.0318, 0.5323], ["Si", 0.3977, 0.185, 0.551], ["O", 0.239, 0.198, 0.5659], ["O", 0.4051, 0.2538, 0.6768], ["Si", 0.2935, 0.2083, 0.7808], ["O", 0.4571, 0.7027, 0.6756], ["O", 0.7871, 0.0615, 0.7144], ["O", 0.6688, 0.8071, 0.7321], ["O", 0.9995, 0.8129, 0.6154], ["O", 0.9042, 0.7718, 0.6928], ["Hf", 0.6949, 0.6734, 0.688], ["O", 0.0324, 0.7712, 0.8362], ["O", 0.6652, 0.5217, 0.5737], ["O", 0.6376, 0.2746, 0.7407], ["O", 0.7397, 0.248, 0.4443], ["Si", 0.5498, 0.9151, 0.5119], ["Si", 0.258, 0.2519, 0.7004], ["O", 0.1463, 0.4263, 0.9531], ["Si", 0.4575, 0.6447, 0.9123], ["O", 0.943, 0.3305, 0.5938], ["O", 0.8566, 0.9507, 0.4441], ["O", 0.9478, 0.0993, 0.8503], ["O", 0.9484, 0.156, 0.9772], ["O", 0.5394, 0.3736, 0.9764], ["Hf", 0.8385, 0.9035, 0.7457], ["O", 0.4442, 0.1534, 0.4434], ["N", 0.3418, 0.9409, 0.971], ["N", 0.5654, 0.7983, 0.5532], ["O", 0.3036, 0.8519, 0.7308], ["Si", 0.6143, 0.0471, 0.922], ["O", 0.3247, 0.5472, 0.8992], ["O", 0.821, 0.5038, 0.6539], ["O", 0.7157, 0.0261, 0.8826], ["O", 0.2315, 0.4007, 0.4716], ["O", 0.6361, 0.9199, 0.9538], ["Si", 0.0061, 0.609, 0.8373], ["O", 0.2691, 0.1052, 0.7316], ["Si", 0.8066, 0.0632, 0.5398], ["O", 0.7875, 0.9464, 0.8047], ["O", 0.3186, 0.565, 0.534], ["Si", 0.042, 0.808, 0.6641], ["Hf", 0.0931, 0.97, 0.8386], ["O", 0.2511, 0.749, 0.4457], ["Si", 0.9721, 0.8199, 0.5632], ["N", 0.5433, 0.8598, 0.4571], ["Hf", 0.7485, 0.3558, 0.6017], ["Si", 0.1781, 0.959, 0.7292], ["Si", 0.8855, 0.464, 0.7016], ["Si", 0.6892, 0.6865, 0.5716], ["O", 0.411, 0.799, 0.8981], ["O", 0.616, 0.4466, 0.8098], ["O", 0.4594, 0.5184, 0.4671], ["Si", 0.1717, 0.5473, 0.9192], ["O", 0.6565, 0.1719, 0.9528], ["O", 0.0409, 0.5095, 0.7137], ["O", 0.1759, 0.7115, 0.6724], ["O", 0.6685, 0.7354, 0.6241], ["O", 0.2602, 0.2225, 0.9765], ["Hf", 0.1324, 0.3231, 0.6035], ["Si", 0.7888, 0.0704, 0.8391], ["O", 0.2892, 0.5894, 0.7375], ["O", 0.9609, 0.6527, 0.4446], ["Si", 0.1565, 0.4965, 0.7512], ["O", 0.8403, 0.5733, 0.8344], ["N", 0.6702, 0.2342, 0.6542], ["Si", 0.511, 0.176, 0.6431], ["O", 0.1485, 0.0508, 0.4443], ["O", 0.6924, 0.0018, 0.5081], ["O", 0.884, 0.3002, 0.7078], ["O", 0.6876, 0.5573, 0.445], ["Hf", 0.4757, 0.8275, 0.6154], ["O", 0.7726, 0.5433, 0.731], ["Si", 0.2193, 0.6433, 0.5678], ["O", 0.0619, 0.9417, 0.7658], ["O", 0.7641, 0.7225, 0.9766], ["N", 0.6012, 0.5977, 0.8872], ["Si", 0.6827, 0.5438, 0.8466]]}, "definitions": "The barrier for holes is the channel's valence edge less the insulator's, and that for electrons is the insulator's conduction edge less the channel's. By our own rule, the glass's valence edge passes over one filled level for every 20 anions, which in oxides usually puts it 0.2 to 0.7 eV under the highest, and with nitrogen can put it further. Its conduction edge passes over up to as many empty levels that are spread over fewer than ten atoms.", "run_times": ["r²SCAN and HSE06 on the channel's crystal in our DFT code (8 atoms): 9 s on 16 vCPUs (AMD EPYC).", "melt, quench and vibrations of the glass with PET-MAD, 6 runs (116 atoms): 3,209 to 3,481 s each on 4 vCPUs (AMD EPYC).", "r²SCAN relaxation of the glass in our DFT code, 6 runs (116 atoms): 228 to 942 s each on 16 vCPUs (AMD EPYC, Intel Xeon).", "levels of the glass in our DFT code, once with HSE06 and twice with dielectric-dependent PBE0, 6 runs (116 atoms): 462 to 1,252 s each on 16 vCPUs (AMD EPYC, Intel Xeon).", "melt and quench of the insulator on the channel with PET-MAD, 10 runs (236 atoms): 994 to 2,784 s each on 16 vCPUs (AMD EPYC).", "r²SCAN relaxation of the stack in our DFT code, 10 runs (236 atoms): 103 to 239 s each on 16 vCPUs (AMD EPYC, Intel Xeon)."]}